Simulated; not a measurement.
{"formula": "Ni6PtCu5", "space_group": "Immm", "property": "magnetocrystalline anisotropy and orbital moments", "method": {"name": "r²SCAN with spin–orbit coupling, in the projected form, by second variation, summed by tetrahedra, without the spins' canting", "program": "dft", "known_error": "On 20 ferromagnetic metals in our tests, given their measured structures and orders, it had the measured easy direction for 16 and the anisotropy constant within a factor of two for 10, but another order can reverse its sign. r²SCAN has no unique form for spins that can tilt. On 60 random magnets with small cells, in the DFT code but with smearing, older PAW data and coarser k-meshes, the spin–orbit part in its multicollinear form, which we trust less, differed from the projected form's by a median of 21%, and had the other sign for 6."}, "notes": ["The anisotropy field is 2K/M, the magnetic hardness is √(K/μ₀M²), and the bound on the energy product is for a coercivity as large as that field.", "With so heavy an element, second variation can be a third off a self-consistent result.", "The anisotropy is for 0 K, and includes the dipolar energy. We haven't tested the orbital moments against measurements.", "An element's sites are numbered as they come in the structure.", "The remaining notes are on the crystal's structure and ground state.", "r²SCAN can give a metal moments that are too large, or that the real one lacks, and can choose the wrong order."], "values": {"anisotropy_constant_MJ_per_m3": 0.89, "anisotropy_energy_meV_per_magnetic_atom": 0.13, "easy_axis": "c", "hard_axis": "a", "direction_is_clear_of_the_k_point_error": true, "anisotropy_field_T": 8.2, "magnetic_hardness_parameter": 3.87, "bound_on_the_energy_product_kJ_per_m3": 15, "spin_magnetisation_T": 0.27, "orbital_moments_μB": {"spins along c": {"Ni1": 0.021, "Ni2": 0.037, "Pt": 0.077, "Cu1": 0.004, "Cu2": 0.001, "Cu3": 0.003}, "spins along b": {"Ni1": 0.03, "Ni2": 0.035, "Pt": 0.07, "Cu1": 0.008, "Cu2": 0.002, "Cu3": 0.001}}}, "structure": {"cell": {"a": 3.552, "b": 7.152, "c": 10.672}, "sites": [["Ni", "4g", 0, 0.2548, 0], ["Ni", "8l", 0, 0.2482, 0.3317], ["Pt", "2b", 0, 0.5, 0.5], ["Cu", "2c", 0.5, 0.5, 0], ["Cu", "4i", 0, 0, 0.1721], ["Cu", "4j", 0.5, 0, 0.3344]], "relaxed_in": "r²SCAN", "starting_structure": "a calculated one from the Alexandria database"}, "ground_state": {"method": "r²SCAN", "program": "dft", "energy_above_hull_meV_per_atom": 85, "magnetic_order": "ferromagnetic"}, "notes_on_the_results": {"notes": ["Spin–orbit coupling is added to the collinear state by second variation. In r²SCAN the spin moments within atomic spheres are Ni1 0.54, Ni2 0.50, Pt 0.25 μB.", "The easiest direction is c. Spins along b cost 0.126 meV per magnetic atom more, and along a, the hardest, 0.174. The barrier between the first two is K = 0.89 MJ/m³, to within about 0.04 from the k-points and how they are summed.", "In meV per magnetic atom, the energy along b less that along c is made of +0.134 from spin–orbit coupling in second variation with smearing, −0.009 from removing the smearing and +0.001 from the dipolar fields between the atoms (without a sample's shape). Half the change in each element's spin–orbit energy is Ni +0.085, Pt +0.059, Cu −0.016. That splits what two elements cause together equally between them, and would add up to the first part if second order were exact.", "Orbital moments are means over a site's atoms, projected on orthogonalised (Löwdin) atomic orbitals, in second variation, and positive where parallel to the atom's spin.", "The dipolar part is summed over the spin density of the run without spin–orbit coupling. It leaves out each atom's field on itself, taking an atom to be all the points that lie nearest to it.", "In its projected form, r²SCAN sees the spin density only along the direction that is being tested, so a tilt of the spins away from that direction has no exchange field. Symmetry lets the spins cant when they lie along some of these directions. The projected form leaves out the energy of that canting, which can exceed the whole anisotropy, and reverse its sign.", "The finest k-mesh has 11,664 points. The directions' energies are summed on it by tetrahedra, which have no smearing but converge more slowly with the k-mesh. The density, the spin and orbital moments and the elements' shares have a Gaussian smearing of 0.1 eV. The PAW data and the cutoff, of 627 eV, are the defaults of the DFT code."]}, "run_times": {"this_property": ["r²SCAN single point (12 atoms, 432 k-points, spin-polarised): 40 s on 8 vCPUs (Intel Xeon).", "NumPy and SciPy, dipolar sum over the spin density: 6 s on 8 vCPUs (Intel Xeon).", "r²SCAN single point with force-theorem magnetic anisotropy, continued from the converged state, 2 runs (12 atoms, 432 k-points, spin-polarised): 9.9 min (3,456-point k-mesh for the non-self-consistent bands) and 22 min (11,664-point k-mesh for the non-self-consistent bands) on 8 vCPUs (Intel Xeon).", "Together these used 4.4 vCPU-hours."]}}